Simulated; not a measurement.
{"formula": "K3LiIrO4", "space_group": "C2/c", "property": "relaxed structure and formation energy", "method": {"name": "r²SCAN", "program": "dft", "known_error": "On oxides and halides in our tests, it missed measured formation enthalpies by 0.07 eV per atom and volumes by 1% on average. Its competing phases and elements may have used one too. Put on one zero, their energies agreed within 0.13 meV per atom in nine of ten, but about one magnetic run in fifty ended in another state."}, "notes": ["A learned potential took the relaxation's first steps, and DFT finished it. No distortion of lower symmetry was looked for, except any that an order of spins or orbitals brings, so the crystal may be unstable against one.", "The values with spin–orbit coupling rest on a further run, with no atom moved and the spins started along c. All the others leave it out.", "The hull is built from a list of measured and predicted phases of these elements, in the same method. Most of those were relaxed by a learned potential and then loosely by DFT, which in a few left the potential's cell as it was.", "In our tests the cohesive energies of 22 transition metals missed by 0.4 eV per atom on average, and a compound carries its elements' errors in proportion.", "A label such as K1 counts that element's sites, in the structure's order.", "The formation energy is relative to bcc K, bcc Li, fcc Ir and O₂ molecules.", "Our list of phases has no other structure of this formula, so none was compared.", "Its gap is called direct or indirect in the zone of the magnetic cell, which is twice as large as the crystal's primitive cell and folds its bands.", "With spin–orbit coupling a gap in r²SCAN is usually too narrow, so it needn't be nearer the real one than the gap without.", "The magnetic orders were compared without spin–orbit coupling, which is strong on Ir, and can change which is lowest.", "r²SCAN can choose the wrong magnetic order, or give one to a crystal that really has none."], "caution": "Some of these results are doubtful; see the notes after them.", "structure": {"cell": {"a": 10.671, "b": 9.657, "c": 5.876, "beta": 104.23}, "sites": [["K", "4e", 0, 0.0953, 0.25], ["K", "8f", 0.1545, 0.4111, 0.4751], ["Li", "4e", 0, 0.7691, 0.25], ["Ir", "4c", 0.25, 0.25, 0], ["O", "8f", 0.0886, 0.3237, 0.0296], ["O", "8f", 0.1575, 0.1381, 0.7436]], "relaxed_in": "r²SCAN", "before_relaxation": {"source": "a calculated one from the Materials Project", "space_group": "C2/c", "cell": {"a": 10.832, "b": 9.847, "c": 5.992, "beta": 104.04}, "sites": [["K", "4e", 0, 0.0948, 0.25], ["K", "8f", 0.1547, 0.411, 0.4739], ["Li", "4e", 0, 0.7682, 0.25], ["Ir", "4c", 0.25, 0.25, 0], ["O", "8f", 0.0891, 0.3241, 0.0301], ["O", "8f", 0.1579, 0.1384, 0.7463]]}}, "values": {"formation_energy_eV_per_atom": -1.514, "energy_above_hull_meV_per_atom": 0, "cohesive_energy_eV_per_atom": 4.03, "band_gap_eV": 1.21, "gap_is_direct": false, "least_direct_gap_eV": 1.22, "density_g_per_cm3": 4.31, "volume_Å3_per_atom": 16.3, "magnetic_order": "antiferromagnetic", "kind_of_order_is_decided_in_this_method": true, "net_moment_μB_per_formula_unit": 0.0, "formation_energy_with_spin_orbit_eV_per_atom": -1.517, "band_gap_with_spin_orbit_eV": 1.08, "dimensions_of_bonding": 3, "is_polar": false, "nearest_neighbours_Å": {"Ir–O": 1.91, "Li–O": 1.91, "K–O": 2.67}, "neighbours": {"K1": "6 O (2 at 2.82, 2 at 2.84 and 2 at 3.00 Å)", "K2": "6 O (4 at 2.67 to 2.72 and 2 at 3.07 to 3.15 Å) and 1 Li at 3.11 Å [1 more O at 3.60 Å]", "Li": "4 O at 1.91 Å [LiO₄, with angles of 89, 117 and 124°]", "Ir": "4 O (2 at 1.91 and 2 at 1.92 Å) [IrO₄ square]", "O1": "1 Li at 1.91 Å, 1 Ir at 1.91 Å and 4 K at 2.67 to 2.84 Å", "O2": "1 Li at 1.91 Å, 1 Ir at 1.92 Å and 5 K at 2.68 to 3.15 Å"}, "shortest_distances_of_other_pairs_Å": {"Li–Ir": 2.72, "K–Ir": 3.38, "K–K": 3.4}, "lowest_mixture_of_other_formulas": [{"formula": "K4IrO4", "space_group": "C2/m", "share_of_atoms": 0.583, "formation_energy_eV_per_atom": -1.395, "structure_is_from": "the Materials Project"}, {"formula": "KLi6IrO6", "space_group": "R-3m", "share_of_atoms": 0.259, "formation_energy_eV_per_atom": -1.753, "structure_is_from": "the Materials Project"}, {"formula": "K3IrO4", "space_group": "I4/mmm", "share_of_atoms": 0.148, "formation_energy_eV_per_atom": -1.39, "structure_is_from": "Alexandria"}, {"formula": "Ir", "share_of_atoms": 0.009}], "energy_above_that_mixture_meV_per_atom": -40}, "notes_on_the_results": {"notes": ["Through its 4 O, Li shares edges with 2 Ir. Through its 4 O, Ir shares edges with 2 Li. That count leaves out K.", "The relaxed crystal is itself among the listed phases, one from the Materials Project, and the Materials Project or the COD lists a sample in its space group.", "Its band edges weren't searched for again with spin–orbit coupling, so its gap with that may be too wide.", "Without a U, the gap in r²SCAN of a compound with moments on an open d shell can be several times too narrow."]}, "run_times": {"relaxation_and_ground_state": ["r²SCAN single point, 2 runs (18 atoms): 14 s (60 k-points, light settings) and 20 s (36 k-points, spin-polarised) on 4 vCPUs (AMD EPYC).", "r²SCAN single point, 14 runs (spin-polarised): from 6 s (18 atoms, 80 k-points, light settings) to 21 s (36 atoms, 72 k-points) on 16 vCPUs (AMD EPYC), summing to 3.1 min.", "r²SCAN relaxation (18 atoms, 75 k-points, spin-polarised, 5 steps): 11 s on 16 vCPUs (AMD EPYC).", "r²SCAN single point with band energies, 3 runs (36 atoms, spin-polarised): from 18 s (12 k-points, bands at 14 k-points) to 58 s (72 k-points, bands at 70 k-points) on 16 vCPUs (AMD EPYC), summing to 1.7 min.", "r²SCAN+SOC single point with band energies (36 atoms, 12 k-points, bands at 14 k-points): 3.4 min on 16 vCPUs (AMD EPYC).", "Together these used 2.3 vCPU-hours."]}}